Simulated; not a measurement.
{"formula": "Y2Fe2Ga2C", "space_group": "C2/m", "property": "electric field gradients and quadrupole couplings", "method": {"name": "r²SCAN", "program": "dft", "known_error": "In our tests on 74 crystals, none a known magnet or with a U, 83 quadrupole couplings lay typically 10% from the measured ones, but small ones can be far off, and in four salts with nearly degenerate d orbitals Fe's Mössbauer splittings were mostly 1.6 to 3 times too large."}, "notes": ["The gradients are for atoms at rest. Vzz is the tensor's principal value of largest size. A coupling is the size of eQVzz/h, for the isotope's tabulated quadrupole moment Q (Stone, IAEA, INDC(NDS)-0833, 2021).", "The gradients are those of the magnetic state, whose order, uneven filling of the orbitals or slight distortion can give a site a gradient or an asymmetry that the structure's symmetry forbids. Where it makes a site's atoms differ, the largest is given. An NQR line leaves out the hyperfine field of that order, which would split it.", "The remaining notes are on the crystal's structure and ground state.", "r²SCAN puts the magnetic metals Cr, Fe and Co too low in energy beside many of their compounds, so one that has been made can seem unstable, most of all where that element is among its competing phases.", "r²SCAN can give a metal moments that are too large, or that the real one lacks, and can choose the wrong order."], "caution": "Some of these results are doubtful; see the notes after them.", "values": {"sites": {"Y": {"Vzz_1e21_V_per_m2": -3.18, "asymmetry": 0.82}, "Fe": {"Vzz_1e21_V_per_m2": -4.73, "asymmetry": 0.21}, "Ga": {"Vzz_1e21_V_per_m2": -3.74, "asymmetry": 0.15, "Vzz_axis": "towards a neighbouring Fe", "isotope": "69Ga", "quadrupole_coupling_size_MHz": 15.5, "highest_NQR_line_MHz": 7.76}, "C": {"Vzz_1e21_V_per_m2": -1.81, "asymmetry": 0.42}}}, "structure": {"cell": {"a": 10.877, "b": 3.708, "c": 7.227, "beta": 126.04}, "sites": [["Y", "4i", 0.4369, 0, 0.7208], ["Fe", "4i", 0.1953, 0, 0.0696], ["Ga", "4i", 0.145, 0, 0.6748], ["C", "2a", 0, 0, 0]], "relaxed_in": "r²SCAN", "starting_structure": "a calculated one, made by putting other elements into a structure from the Materials Project or the Crystallography Open Database and relaxing it with the learned potential PET-OMat"}, "ground_state": {"method": "r²SCAN", "program": "dft", "energy_above_hull_meV_per_atom": 21, "magnetic_order": "antiferromagnetic"}, "notes_on_the_results": {"notes": ["By Löwdin's projections, Ga's p orbital along the axis of Vzz holds 0.95 electrons, and the two across it 0.84 each on average. These counts move charge from anions to cations, so they compare only between sites with like neighbours, and to about 0.03 electron. In our tests an imbalance of under 0.2 electron followed the gradient poorly.", "At Y, Fe and C, a coarser mesh of k-points may change the gradient by up to a quarter, or by 0.04 × 10²¹ V/m² where it is small.", "Where the asymmetry is near 1, Vzz's sign and axis say little."]}, "run_times": {"this_property": ["r²SCAN single point with electric field gradients, 2 runs (14 atoms, spin-polarised): 39 s (360 k-points) and 76 s (792 k-points) on 16 vCPUs (AMD EPYC).", "r²SCAN single point (14 atoms, 360 k-points, spin-polarised): 45 s on 16 vCPUs (AMD EPYC).", "Together these used 43 vCPU-minutes."]}}